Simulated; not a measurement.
{"formula": "FeTeS", "space_group": "Pmn2_1", "property": "spin–orbit splittings at the band edges", "method": {"name": "r²SCAN with spin–orbit coupling", "program": "dft", "known_error": "In our tests on 11 semiconductors with no atom heavier than tellurium, r²SCAN's split-off energies were typically 5% under the measured ones (in Carrier and Wei, arXiv:cond-mat/0403409), while its gaps are usually too narrow, and its spin splittings have had only one test against measurement (Sakano et al., arXiv:1205.3005)."}, "notes": ["The bands, and so the gap, were made self-consistent with spin–orbit coupling, with no atom moved.", "Coordinates of k are in the reciprocal axes of the conventional cell."], "caution": "The crystal's structure or ground state is in some doubt; see the notes after the results.", "values": {"r²SCAN_gap_without_the_coupling_eV": 0.74, "r²SCAN_gap_with_the_coupling_eV": 0.72, "valence_top_at": "near k = (0, 0.38, 0)", "conduction_bottom_at": "near k = (0.16, 0.5, 0)", "valence_spin_splitting_meV": 12, "conduction_spin_splitting_meV": 12}, "structure": {"cell": {"a": 3.657, "b": 4.843, "c": 5.852}, "sites": [["Fe", "2a", 0, 0.2242, 0], ["Te", "2a", 0, 0.4643, 0.3736], ["S", "2a", 0, 0.0376, 0.6354]], "relaxed_in": "r²SCAN", "starting_structure": "a calculated one from the Open Quantum Materials Database"}, "ground_state": {"method": "r²SCAN", "program": "dft", "energy_above_hull_meV_per_atom": 171, "magnetic_order": "none"}, "notes_on_the_results": {"notes": ["Without the coupling, neither edge is a threefold level that lies clear of the other bands, so no split-off energy is given.", "Spins at the valence edge: the band's two branches lie 12 meV apart. The edge lies 0.162 Å⁻¹ from the zone-boundary point k = (0, 0.5, 0), where time reversal makes them meet, and 100 meV higher than the band there. That is more than the splitting, so the edge has been moved by something else, and no linear coefficient describes it. Close to that point the band's branches part by 2αk, with α of 0.24 eV Å along [1 0 0], 0.08 along [0 1 0], and next to nothing at right angles to both, which doesn't count as the edge's.", "Spins at the conduction edge: the band's two branches lie 12 meV apart, with their spins along [0 1 0]. The edge is a valley away from the k-points at which time reversal makes them meet, so it has no linear coefficient. Of such points the band comes nearest to the edge at the zone-boundary point k = (0.5, 0, 0.5), 9.3 meV higher, near which its branches part by 2αk, with α of 0.08 eV Å along [0 0 1] and next to nothing across it.", "The remaining notes are on the crystal's structure and ground state.", "Without spin–orbit coupling, a narrow gap in r²SCAN of a compound of Sb, Te, Hg or Tl can be too wide as well as too narrow."]}, "run_times": {"this_property": ["r²SCAN+SOC single point with band energies (6 atoms, 144 k-points, with a search for the band edges over many further k-points): 17 s on 16 vCPUs (AMD EPYC)."]}}